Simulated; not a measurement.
{"formula": "Ag2O(SO4)", "space_group": "C2/m", "property": "orbital make-up of the electronic states", "method": {"name": "r²SCAN, with Löwdin's projections of the states", "program": "our DFT code", "known_error": "In our tests on 61 crystals, our DFT code and VASP agreed within 0.05 eV on a centre and 1 point on a share nine times in ten, but another choice of orbitals often changes a share by 10 to 60% of itself, and typically moves a centre by 0.1 eV, or by 0.3 for an early metal's d and 0.7 for a metal's p."}, "notes": ["Our DFT code projects the states on free atoms' orbitals, made orthogonal by Löwdin's method, and our own script averages over energy, so counts and shares are approximate.", "A shell's centre is the mean energy of the middle 80% of its filled states, over all its element's atoms, and its marks are the means around their 10% and 90% points. Its count includes its share of the bonds, so a formally empty shell has one too.", "What a shell has below the lowest energy that is counted, as in the 2s bands of N, O and F, is left out, so its count can be short.", "Energies are from the valence-band top, and states are counted down to −12 eV. A shell may have gaps between its marks, so its centre is a mean and needn't be a level. Weight in a distant band can pull a mark far out, and the centre too.", "The shares of the highest filled and the lowest empty state are means over any states that are degenerate with them. Those within 0.3 eV can differ, since a flatter band nearby can outweigh that state.", "The rest of the states lies in shells that aren't named, such as most elements' outer s, or in no orbital, as between the atoms. Most metals' empty p shells aren't projected on, so their neighbours' counts and shares take in part of that weight."], "caution": "The crystal's structure or ground state is in some doubt; see the notes after the results.", "values": {"filled_shells": {"Ag 4d": {"electrons_per_atom": 9.5, "centre_eV": -3.13, "lower_mark_eV": -5.7, "upper_mark_eV": -1.3}, "S 3p": {"electrons_per_atom": 1.2, "centre_eV": -7.31, "lower_mark_eV": -8.5, "upper_mark_eV": -4.0}, "O 2p": {"electrons_per_atom": 4.9, "centre_eV": -4.08, "lower_mark_eV": -8.0, "upper_mark_eV": -1.3}}, "shares_within_0.3_eV_of_the_valence_band_top_percent": {"O 2p": 47, "Ag 4d": 47, "the rest": 6}, "shares_within_0.3_eV_of_the_conduction_band_bottom_percent": {"O 2p": 50, "Ag 4d": 43, "the rest": 7}, "shares_of_the_highest_filled_state_percent": {"O 2p": 50, "Ag 4d": 44, "the rest": 6}, "shares_of_the_lowest_empty_state_percent": {"O 2p": 46, "Ag 4d": 45, "S 3p": 1, "the rest": 8}}, "structure": {"cell": {"a": 10.129, "b": 6.877, "c": 7.872, "beta": 121.15}, "sites": [["Ag", "4e", 0.25, 0.25, 0], ["Ag", "4i", 0.0937, 0, 0.2502], ["S", "4i", 0.4276, 0, 0.702], ["O", "4i", 0.1428, 0, 0.9879], ["O", "4i", 0.3382, 0, 0.7987], ["O", "4i", 0.3315, 0, 0.4847], ["O", "8j", 0.0285, 0.3211, 0.7579]], "relaxed_in": "r²SCAN", "starting_structure": "a calculated one from the Open Quantum Materials Database"}, "ground_state": {"method": "r²SCAN", "program": "our DFT code", "energy_above_hull_meV_per_atom": 89, "magnetic_order": "none"}, "notes_on_the_results": {"notes": ["The remaining notes are on the crystal's structure and ground state.", "In r²SCAN, a gap as narrow as this crystal's is often half the real one, or less."]}, "run_times": {"this_property": ["Our DFT code, r²SCAN single point with density of states (16 atoms, 7×7×7 k-mesh, 11×11×11 k-mesh for the density of states): 50 s on 16 vCPUs (AMD EPYC)."]}}